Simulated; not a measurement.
{"formula": "Ag2CdSiTeS3", "space_group": "Cm", "property": "Seebeck coefficient against doping and temperature", "of": {"carriers": "holes"}, "method": {"name": "Boltzmann equation at a constant relaxation time, on HSE06's bands with spin–orbit coupling, as our own script fitted them to its levels and r²SCAN's", "program": "The DFT code and BoltzTraP2 26.3.1", "known_error": "In our tests on 16 doped crystals with gaps under 1 eV in r²SCAN, it missed 66 measured coefficients by 20 μV/K in the median, and nine in ten by under 70."}, "notes": ["BoltzTraP2 interpolated the bands from 386 k-points that symmetry leaves distinct, and misses further points near the edges by about 1 meV.", "Each mass is that of one parabolic band with as many holes and the same conductivity or Seebeck coefficient.", "The values without an axis are for grains of all orientations side by side. In so low a symmetry the axes are the conductivity's principal ones, which are found anew at each doping and temperature.", "While one sign of carrier conducts, the coefficient depends on how the relaxation time changes with energy, and not on its length. The second set of values has scattering in proportion to the density of states, which in doped crystals missed measurements by more, nearly always falling short, and sometimes had the wrong sign.", "The highest power factor is sought among the dopings of 10¹⁷ to 10²¹ per cm³ that give the coefficient the carriers' own sign, and leave the Fermi level within 0.5 eV of the gap.", "Doping only moves the Fermi level in the static crystal's bands, which is crude at 10²¹ per cm³. Phonon drag and polarons are left out, and whether the crystal can be so doped or so heated isn't calculated.", "The remaining notes are on the crystal's structure and ground state.", "r²SCAN puts Cu's and Ag's filled d levels too high, so such a compound's gap is typically 0.6 to 1.1 eV too narrow, and can close."], "caution": "Some of these results are doubtful; see the notes after them.", "values": {"net_doping_per_cm3": [1e+18, 1e+19, 1e+20, 1e+21], "seebeck_coefficient_microvolt_per_K": {"300 K": [567, 370, 186, 53], "600 K": [659, 461, 267, 94], "900 K": [704, 506, 309, 122]}, "seebeck_coefficient_with_scattering_by_density_of_states_microvolt_per_K": {"300 K": [496, 301, 131, 33], "600 K": [601, 404, 215, 66], "900 K": [652, 458, 264, 90]}, "seebeck_coefficient_by_axis_microvolt_per_K": {"best conducting": {"300 K": [570, 373, 189, 57], "600 K": [664, 466, 272, 99], "900 K": [710, 512, 314, 126]}, "second": {"300 K": [554, 357, 172, 51], "600 K": [638, 440, 246, 92], "900 K": [688, 490, 295, 119]}, "third": {"300 K": [569, 372, 188, 36], "600 K": [658, 460, 265, 68], "900 K": [693, 495, 296, 97]}}, "conductivity_over_relaxation_time_1e18_per_ohm_m_s": {"300 K": [0.033, 0.33, 3.2, 28], "600 K": [0.03, 0.3, 3.0, 26], "900 K": [0.027, 0.27, 2.7, 24]}, "conductivity_over_relaxation_time_by_axis_1e18_per_ohm_m_s": {"best conducting": {"300 K": [0.068, 0.68, 6.7, 61], "600 K": [0.064, 0.64, 6.4, 58], "900 K": [0.06, 0.6, 5.9, 54]}, "second": {"300 K": [0.02, 0.19, 1.8, 12], "600 K": [0.015, 0.15, 1.5, 11], "900 K": [0.013, 0.13, 1.2, 10]}, "third": {"300 K": [0.012, 0.12, 1.2, 9.8], "600 K": [0.011, 0.11, 1.1, 8.7], "900 K": [0.0099, 0.098, 0.97, 7.5]}}, "undoped_seebeck_coefficient_microvolt_per_K": {"900 K": -509}, "undoped_seebeck_coefficient_with_scattering_by_density_of_states_microvolt_per_K": {"900 K": -825}, "undoped_seebeck_coefficient_by_axis_microvolt_per_K": {"best conducting": {"900 K": -216}, "second": {"900 K": -737}, "third": {"900 K": -692}}, "undoped_conductivity_over_relaxation_time_1e18_per_ohm_m_s": {"900 K": 0.00064}, "undoped_conductivity_over_relaxation_time_by_axis_1e18_per_ohm_m_s": {"best conducting": {"900 K": 0.0008}, "second": {"900 K": 0.00061}, "third": {"900 K": 0.00053}}, "undoped_carriers_of_each_sign_per_cm3": {"900 K": 4400000000000000.0}, "fermi_level_below_the_valence_band_top_eV": {"300 K": [-0.1, -0.04, 0.03, 0.19], "600 K": [-0.26, -0.14, -0.02, 0.17], "900 K": [-0.45, -0.27, -0.09, 0.15]}, "conductivity_mass_in_electron_masses": {"300 K": [0.85, 0.85, 0.87, 1.0], "600 K": [0.93, 0.93, 0.95, 1.1], "900 K": [1.0, 1.0, 1.0, 1.2]}, "seebeck_mass_in_electron_masses": {"300 K": [1.8, 1.8, 1.8, 1.8], "600 K": [1.8, 1.8, 1.8, 1.7], "900 K": [1.7, 1.7, 1.7, 1.5]}, "highest_power_factor_over_relaxation_time_1e10_W_per_m_K2_s": {"300 K": 12, "600 K": 28, "900 K": 40}, "doping_at_that_power_factor_per_cm3": {"300 K": 2e+20, "600 K": 4e+20, "900 K": 5e+20}, "seebeck_coefficient_at_that_power_factor_microvolt_per_K": {"300 K": 134, "600 K": 156, "900 K": 173}, "gap_of_these_bands_eV": 1.49}, "structure": {"cell": {"a": 8.236, "b": 7.94, "c": 7.135, "beta": 123.92}, "sites": [["Ag", "4b", 0, 0.2085, 0], ["Cd", "2a", 0.4714, 0, 0.4702], ["Si", "2a", 0.9532, 0, 0.4617], ["Te", "2a", 0.3198, 0, 0.7367], ["S", "2a", 0.8454, 0, 0.6725], ["S", "4b", 0.3625, 0.2832, 0.2453]], "relaxed_in": "r²SCAN", "starting_structure": "a calculated one from the Open Quantum Materials Database"}, "ground_state": {"method": "r²SCAN", "program": "dft", "energy_above_hull_meV_per_atom": 72, "magnetic_order": "none"}, "notes_on_the_results": {"notes": ["The bands are r²SCAN's, corrected by a fit to HSE06's own levels at 41 k-points. Near the edges the fit misses a point that is left out of it by about 2 meV, on average.", "The bands have a gap of 1.49 eV, against a gap of 0.95 eV in r²SCAN with spin–orbit coupling.", "Within 0.3 eV of their top, the valence bands have maxima at a point near k = (0.75, 0, −0.18) (2 valleys). Here k is in the reciprocal axes of the conventional cell. Valleys with a barrier of under 15 meV between them count as one.", "The undoped values hang on the gap, and the coefficient above all on the assumption that electrons and holes have the same relaxation time. At 900 K they hold only for a perfect crystal, since a real one's defects can outnumber so few carriers. At 900 K the coefficient can be tens of μV/K off, since the sums count no state over 18 kT from the Fermi level. At 300 and 600 K the gap is too wide for the sums to give them."]}, "run_times": {"this_property": ["r²SCAN+SOC single point with band energies, 9 runs (8 atoms, 100 k-points): from 10 s (bands at 31 k-points) to 93 s (bands at 87 k-points) on 16 vCPUs, summing to 5.6 min.", "Gaussian-process model of a hybrid's correction to the bands, 3 runs: 2 s each on 4 vCPUs (AMD EPYC), summing to 6 s.", "HSE06+SOC single point with band energies, 2 runs (8 atoms, 3×3×3 k-mesh, light settings): 2.2 min (bands at 13 k-points) and 2.7 min (bands at 18 k-points) on 16 vCPUs (Intel Xeon).", "BoltzTraP2, band interpolation and Boltzmann transport (8 atoms, 8 bands, 386 irreducible k-points): 25 s on 4 vCPUs (AMD EPYC).", "BoltzTraP2, band interpolation and search for valleys (8 atoms, 8 bands, 386 irreducible k-points): 19 s on 4 vCPUs (AMD EPYC).", "Together these used 2.9 vCPU-hours."]}}